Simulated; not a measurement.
{"formula": "HfSiAs", "space_group": "P4/nmm", "property": "plasma frequency and Fermi velocity", "method": {"name": "r²SCAN", "program": "The DFT code and BoltzTraP2 26.3.1", "known_error": "In our tests on 28 metals, its plasma frequencies missed the measured ones by 13% in the median and were mostly too high, most of all in the magnets Fe and FeSn, at 1.7 and 2.6 times the measured."}, "notes": ["BoltzTraP2 interpolated the bands from 455 irreducible k-points. The sums over the Fermi surface are at 300 K, without spin–orbit coupling. The plasma frequency is Drude's, unscreened. All electrons are taken to have one mean free path λ, which isn't calculated. Correlations that make electrons heavier are left out."], "values": {"plasma_frequency_eV": 5.26, "rms_fermi_velocity_1e5_m_per_s": 8.1, "resistivity_times_mean_free_path_1e-16_ohm_m2": 15.0, "lowest_plasma_frequency_eV": 2.69, "highest_plasma_frequency_eV": 6.15, "resistivity_times_mean_free_path_along_best_axis_1e-16_ohm_m2": 11.1, "resistivity_times_mean_free_path_along_worst_axis_1e-16_ohm_m2": 49.0}, "structure": {"origin_choice": 2, "cell": {"a": 3.585, "c": 8.246}, "sites": [["Hf", "2c", 0.25, 0.25, 0.2637], ["Si", "2a", 0.75, 0.25, 0], ["As", "2c", 0.25, 0.25, 0.616]], "relaxed_in": "r²SCAN", "starting_structure": "a calculated one, made by putting other elements into a structure from the Materials Project or the Crystallography Open Database and relaxing it with the learned potential PET-OMat"}, "ground_state": {"method": "r²SCAN", "program": "dft", "energy_above_hull_meV_per_atom": 21, "magnetic_order": "none"}, "notes_on_the_results": {"notes": ["The plasma frequency is 6.15 eV in the ab plane and 2.69 along c, with a root mean square of 5.26. On their own k-mesh, these sums have 0.28 states per eV and atom at the Fermi level.", "The resistivity times λ is 11.1 × 10⁻¹⁶ Ω m² in the ab plane and 49.0 along c, with a harmonic mean of 15.0."]}, "run_times": {"this_property": ["r²SCAN single point with band energies, 4 runs (6 atoms, 432 k-points): from 13 s (bands at 75 k-points) to 26 s (bands at 320 k-points) on 4 vCPUs (AMD EPYC), summing to 82 s.", "r²SCAN single point with band energies (6 atoms, 432 k-points, bands at 455 k-points): 7 s on 16 vCPUs (AMD EPYC).", "BoltzTraP2, band interpolation and Boltzmann transport, 3 runs (6 atoms, 4 bands): from 5 s (75 irreducible k-points) to 7 s (455 irreducible k-points) on 4 vCPUs (AMD EPYC), summing to 19 s.", "Together these used 8.6 vCPU-minutes."]}}